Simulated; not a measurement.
{"material": "C2/m Nb₂Se(001) on I4/mcm CoSn₂(110)", "family": "joints between two conductors", "design": {"substrate": "CoSn2", "film": "Nb2Se", "fit": 1}, "method": "One abrupt interface between two stoichiometric slabs in vacuum, at 0 K, with the film strained to the substrate. Indices are on the axes of each space group's standard setting. Each crystal was relaxed beforehand in r²SCAN+rVV10 in VASP. The learned potential PET-MAD ranked its faces and endings, and with D3 chose the arrangement, and but for magnetic metals and some other magnets set the film's thinning and inner displacements and each slab's far face, which DFT holds as they are. r²SCAN+rVV10 in our DFT code (PAW, 480 eV, dipole correction) relaxed up to 6 Å on each side of the interface, and the same atoms of each slab alone, for up to three pairs of endings. The values are those of the pair with the highest work of separation less the cost of its two cuts, which is the potential's less what the bare slabs gain in DFT.", "check_against_measurements": {"summary": "The works were compared with published values for 30 pairs. The 6 pairs of solid elements, whose values rest on estimated surface energies, were 0.27 J/m² off (root mean square), but the 24 of a metal on a carbide, nitride or boride, mostly measured as liquid drops and then raised by 28% (the median by which the solid metals' calculated surface energies exceed their liquids' measured surface tensions), were 1.3 J/m² too high on average, and their differences hardly beat predicting none (1.15 against 1.26 J/m²). The work functions of 41 faces, nearly all of elements, were 0.31 eV off, and 0.11 eV too low on average. Works between other compounds, and the distance, are unchecked. About a fifth of the library was added after this comparison: most of its magnets, ordered alloys and semimetals, every crystal of over 24 atoms, and those with Pr, Nd or a noble gas.", "properties": {"work of separation": {"bar": "missed, with an error in a change of 1.18 J/m², against a bar of 0.45 and 1.44 for predicting no change", "least_change_taken_as_resolved": "1.45 J/m²"}, "contact potential": {"bar": "missed, with an error in a change of 0.41 eV, against a bar of 0.30 and 0.82 for predicting no change", "least_change_taken_as_resolved": "0.45 eV"}}}, "warnings": ["Nothing tests how far the two crystals would react in time, or whether this interface could be grown. Other faces, endings or oxygen contents can give very different values."], "caution": "Some of these results are doubtful; see the notes after them.", "substrate": {"formula": "CoSn2", "space_group": "I4/mcm", "lattice_lengths_A": [6.29, 6.29, 5.416], "face": "(110)", "cells_in_the_ending": 1, "outer_planes_before_relaxing": "Sn, Sn at 1.5 Å, Co₂ at 2.2 Å, Sn at 3.0 Å (the cut goes through a plane of Sn₂, and leaves it partly filled, with Sn)", "on_the_relaxed_bare_face": "each element's outermost atom lies at a depth of 0.0 Å for Sn and 2.6 Å for Co", "bare_work_function_eV": 4.54}, "film": {"formula": "Nb2Se", "space_group": "C2/m", "lattice_lengths_A": [13.995, 3.426, 9.312], "face": "(001)", "cells_in_the_ending": 1, "outer_planes_before_relaxing": "NbSe, Se at 0.6 Å, Nb₂ at 2.3 Å, Nb at 2.6 Å", "on_the_relaxed_bare_face": "each element's outermost atom lies at a depth of 0.0 Å for Se and 0.2 Å for Nb", "note": "The lattice lengths are the unstrained crystal's, and the bare levels the strained film's.", "bare_work_function_eV": 3.64}, "fit": "4 cells of Nb₂Se(001) on 4 of CoSn₂(110), with [130] along [1-10], in 96.3 Å² and 168 atoms; the film is strained by +3.7% and −3.1% in the plane and +0.0% along its normal", "values": {"work_of_separation_J_per_m2": 1.09, "shortest_distance_across_A": 2.79, "contact_potential_eV": -0.9}, "standard_errors": {"work_of_separation_J_per_m2": 0.01, "contact_potential_eV": 0.02, "shortest_distance_across_A": 0.2}, "definitions": {"work_of_separation_J_per_m2": "The energy to part the interface into two relaxed slabs, with the film still strained.", "shortest_distance_across_A": "The shortest distance between an atom of the substrate and one of the film.", "contact_potential_eV": "The film's work function less the substrate's, on the bare faces that join.", "standard_errors": "Rough allowances for tied endings, a field in a slab, charge in r²SCAN's bands or a semimetal's gap on the k-mesh. They aren't statistical, and leave out the method's own error."}, "search": ["the learned potential PET-MAD, with D3's dispersion, relaxed 32 placings of 3 pairs of endings, and has a work of separation of 1.12 J/m² for this one", "CoSn₂ ends, before relaxing and in one cell of its face, in Sn, Sn at 1.5 Å, Co₂ at 2.2 Å, Sn at 3.0 Å (the cut goes through a plane of Sn₂, and leaves it partly filled, with Sn)", "Nb₂Se ends, before relaxing and in one cell of its face, in NbSe, Se at 0.6 Å, Nb₂ at 2.3 Å, Nb at 2.6 Å"], "other_endings": ["in the same DFT with CoSn₂ ending in Sn, Co₂ at 0.7 Å, Sn at 1.5 Å, Sn₂ at 3.0 Å, which ranks 0.03 J/m² behind: contact potential −0.86 eV and work of separation 1.06 J/m², with a bare work function of 4.50 eV for CoSn₂ and Nb–Co nearest across (its joined cell's furthest atom, of Nb, moved 0.49 Å)", "in the same DFT with CoSn₂ ending in Sn₂, Sn at 1.5 Å, Co₂ at 2.2 Å, Sn at 3.0 Å, which ranks 0.13 J/m² behind: contact potential −0.85 eV and work of separation 0.96 J/m², with a bare work function of 4.48 eV for CoSn₂ and Nb–Sn nearest across (its joined cell's furthest atom, of Nb, moved 0.24 Å)", "another pair of endings ties with the first, in this ranking or in the potential's alone, so its values could have come first"], "bonding": "shortest distance across 2.79 Å (Nb–Sn, the film's atom first); contacts within 1.17 times their covalent radii and 0.7 Å of both atoms' shortest: Nb–Sn 8.3 per nm² at 2.79–3.12 Å", "structure": {"cell_A": [[-7.598, 4.626, 0.0], [-5.633, -9.252, 0.0], [0.0, 0.0, 44.8]], "symbols": "Sn Sn Co Co Sn Sn Sn Sn Co Co Sn Sn Sn Sn Co Co Sn Sn Sn Sn Co Co Sn Sn Sn Sn Co Co Sn Sn Sn Sn Co Co Sn Sn Sn Sn Co Co Sn Sn Sn Sn Co Co Sn Sn Sn Sn Co Co Sn Sn Sn Sn Co Co Sn Sn Sn Sn Co Co Sn Sn Sn Sn Co Co Sn Sn Nb Se Se Nb Nb Nb Nb Nb Nb Se Se Nb Nb Se Se Nb Nb Nb Nb Nb Nb Se Se Nb Nb Se Se Nb Nb Nb Nb Nb Nb Se Se Nb Nb Se Se Nb Nb Nb Nb Nb Nb Se Se Nb Nb Se Se Nb Nb Nb Nb Nb Nb Se Se Nb Nb Se Se Nb Nb Nb Nb Nb Nb Se Se Nb Nb Se Se Nb Nb Nb Nb Nb Nb Se Se Nb Nb Se Se Nb Nb Nb Nb Nb Nb Se Se Nb", "substrate_atoms": 72, "positions_from_the_learned_potential_A": [[-6.65, -2.29, 6.69], [-9.01, -0.85, 7.57], [-5.91, -1.17, 8.96], [-7.31, -3.47, 8.97], [-4.69, -3.48, 9.27], [-9.76, -0.4, 11.03], [-7.28, -1.91, 11.0], [-4.72, -3.47, 12.46], [-7.32, -3.47, 13.2], [-5.91, -1.16, 13.2], [-8.51, -1.16, 13.94], [-5.98, -2.68, 15.38], [-3.53, -4.22, 15.27], [-8.59, -1.09, 17.1], [-5.91, -1.18, 17.5], [-7.19, -3.52, 17.5], [-4.64, -3.54, 18.41], [-6.88, -2.02, 19.67], [-1.44, -2.29, 6.69], [-3.8, -0.85, 7.57], [-8.3, 3.46, 8.96], [-9.7, 1.16, 8.97], [-7.08, 1.14, 9.27], [-4.55, -0.4, 11.03], [-2.07, -1.91, 11.0], [-7.11, 1.16, 12.46], [-2.11, -3.47, 13.2], [-8.3, 3.47, 13.2], [-3.31, -1.16, 13.94], [-8.36, 1.89, 15.39], [-5.88, 0.4, 15.41], [-3.24, -1.0, 17.14], [-8.23, 3.34, 17.49], [-2.31, -3.41, 17.31], [-6.35, 0.94, 18.97], [-9.0, 1.9, 19.49], [-3.83, 2.33, 6.69], [-11.82, -5.48, 7.57], [-8.73, -5.79, 8.96], [-4.49, 1.16, 8.97], [-7.5, -8.11, 9.27], [-6.94, 4.23, 11.03], [-10.09, -6.54, 11.0], [-1.9, 1.16, 12.46], [-4.5, 1.16, 13.2], [-8.73, -5.78, 13.2], [-11.33, -5.78, 13.94], [-3.12, 1.89, 15.36], [-0.63, 0.37, 15.47], [-11.25, -5.71, 17.2], [-8.7, -5.83, 17.39], [-4.5, 1.19, 17.41], [-0.48, 0.22, 19.52], [-3.03, 1.73, 19.35], [-4.26, -6.92, 6.69], [-6.62, -5.48, 7.57], [-11.12, -1.17, 8.96], [-12.51, -3.47, 8.97], [-9.89, -3.48, 9.27], [-7.37, -5.03, 11.03], [-4.88, -6.54, 11.0], [-9.92, -3.47, 12.46], [-4.93, -8.1, 13.2], [-11.12, -1.16, 13.2], [-6.12, -5.78, 13.94], [-11.17, -2.73, 15.43], [-8.66, -4.2, 15.43], [-6.19, -5.96, 17.2], [-3.63, -5.66, 17.36], [-12.46, -3.49, 17.59], [-8.53, -4.48, 19.45], [-10.78, -2.5, 19.24], [-2.5, -1.77, 37.88], [-0.8, 0.19, 38.11], [-4.7, -0.25, 37.69], [-7.43, 3.12, 36.06], [-2.45, 0.02, 35.84], [-4.46, -1.95, 35.66], [-5.81, -9.01, 33.73], [-2.13, -1.7, 33.55], [-4.72, -0.21, 33.34], [-7.52, 3.15, 31.75], [-3.82, -1.88, 31.35], [-2.11, 0.07, 31.19], [-2.9, -1.83, 28.89], [-1.19, 0.12, 28.73], [-5.09, -0.29, 28.33], [-7.88, 3.08, 26.74], [-2.87, -0.05, 26.53], [-4.83, -2.0, 26.35], [-0.57, 0.22, 24.41], [-2.55, -1.73, 24.23], [-5.15, -0.26, 24.03], [-7.89, 3.1, 22.51], [-4.23, -1.87, 21.98], [-2.42, 0.04, 21.84], [-9.6, -0.61, 37.88], [-7.91, 1.35, 38.11], [-4.21, -3.72, 37.69], [-6.94, -0.35, 36.06], [-9.56, 1.17, 35.84], [-3.97, -5.41, 35.66], [-7.28, 1.4, 33.73], [-9.23, -0.55, 33.55], [-4.23, -3.68, 33.34], [-7.03, -0.32, 31.75], [-3.33, -5.35, 31.35], [-9.21, 1.23, 31.19], [-10.0, -0.68, 28.89], [-8.29, 1.27, 28.73], [-4.6, -3.76, 28.33], [-7.39, -0.39, 26.74], [-2.38, -3.52, 26.53], [-4.33, -5.46, 26.35], [-7.69, 1.32, 24.46], [-9.66, -0.66, 24.24], [-4.64, -3.71, 24.02], [-7.52, -0.38, 22.47], [-3.64, -5.45, 21.97], [-2.08, -3.37, 22.13], [-9.11, -4.08, 37.88], [-7.42, -2.12, 38.11], [-11.32, -2.56, 37.69], [-6.45, -3.82, 36.06], [-9.07, -2.3, 35.84], [-11.07, -4.26, 35.66], [-6.79, -2.07, 33.73], [-8.74, -4.02, 33.55], [-11.34, -2.53, 33.34], [-6.53, -3.79, 31.75], [-10.43, -4.19, 31.35], [-8.72, -2.24, 31.19], [-9.51, -4.15, 28.89], [-7.8, -2.2, 28.73], [-11.7, -2.6, 28.33], [-6.9, -3.86, 26.74], [-9.49, -2.37, 26.53], [-11.44, -4.31, 26.35], [-7.2, -2.15, 24.4], [-9.16, -4.09, 24.2], [-11.74, -2.55, 24.01], [-6.88, -3.89, 22.48], [-10.9, -4.3, 22.04], [-9.03, -2.49, 21.71], [-2.99, 1.7, 37.88], [-6.92, -5.59, 38.11], [-10.83, -6.03, 37.69], [-5.96, -7.29, 36.06], [-8.58, -5.77, 35.84], [-4.95, 1.52, 35.66], [-6.3, -5.54, 33.73], [-8.25, -7.49, 33.55], [-10.85, -6.0, 33.34], [-6.04, -7.26, 31.75], [-4.31, 1.59, 31.35], [-8.23, -5.71, 31.19], [-3.39, 1.64, 28.89], [-7.31, -5.67, 28.73], [-5.58, 3.18, 28.33], [-6.41, -7.33, 26.74], [-9.0, -5.84, 26.53], [-5.32, 1.48, 26.36], [-6.71, -5.61, 24.45], [-3.03, 1.67, 24.21], [-5.61, 3.2, 24.06], [-6.43, -7.25, 22.45], [-4.75, 1.49, 22.03], [-8.66, -5.78, 22.0]], "relaxed_positions_A": [[-6.65, -2.29, 6.69], [-9.01, -0.85, 7.57], [-5.91, -1.17, 8.96], [-7.31, -3.47, 8.97], [-4.69, -3.48, 9.27], [-9.76, -0.4, 11.03], [-7.28, -1.91, 11.0], [-4.72, -3.47, 12.46], [-7.32, -3.47, 13.2], [-5.91, -1.16, 13.2], [-8.51, -1.16, 13.94], [-6.0, -2.69, 15.39], [-3.53, -4.21, 15.27], [-8.61, -1.09, 17.1], [-5.87, -1.2, 17.54], [-7.18, -3.54, 17.56], [-4.67, -3.49, 18.33], [-7.06, -1.94, 19.64], [-1.44, -2.29, 6.69], [-3.8, -0.85, 7.57], [-8.3, 3.46, 8.96], [-9.7, 1.16, 8.97], [-7.08, 1.14, 9.27], [-4.55, -0.4, 11.03], [-2.07, -1.91, 11.0], [-7.11, 1.16, 12.46], [-2.11, -3.47, 13.2], [-8.3, 3.47, 13.2], [-3.31, -1.16, 13.94], [-8.36, 1.89, 15.41], [-5.87, 0.38, 15.44], [-3.2, -0.97, 17.19], [-8.21, 3.33, 17.51], [-2.31, -3.41, 17.34], [-6.31, 0.93, 19.0], [-8.98, 1.89, 19.5], [-3.83, 2.33, 6.69], [-11.82, -5.48, 7.57], [-8.73, -5.79, 8.96], [-4.49, 1.16, 8.97], [-7.5, -8.11, 9.27], [-6.94, 4.23, 11.03], [-10.09, -6.54, 11.0], [-1.9, 1.16, 12.46], [-4.5, 1.16, 13.2], [-8.73, -5.78, 13.2], [-11.33, -5.78, 13.94], [-3.13, 1.9, 15.38], [-0.6, 0.36, 15.5], [-11.24, -5.71, 17.22], [-8.7, -5.86, 17.42], [-4.48, 1.2, 17.44], [-0.53, 0.25, 19.5], [-3.1, 1.73, 19.44], [-4.26, -6.92, 6.69], [-6.62, -5.48, 7.57], [-11.12, -1.17, 8.96], [-12.51, -3.47, 8.97], [-9.89, -3.48, 9.27], [-7.37, -5.03, 11.03], [-4.88, -6.54, 11.0], [-9.92, -3.47, 12.46], [-4.93, -8.1, 13.2], [-11.12, -1.16, 13.2], [-6.12, -5.78, 13.94], [-11.17, -2.7, 15.45], [-8.64, -4.21, 15.47], [-6.2, -6.0, 17.29], [-3.64, -5.64, 17.39], [-12.43, -3.49, 17.61], [-8.55, -4.5, 19.48], [-10.75, -2.49, 19.25], [-2.5, -1.73, 37.9], [-0.8, 0.23, 38.14], [-4.7, -0.22, 37.72], [-7.43, 3.15, 36.09], [-2.45, 0.05, 35.87], [-4.46, -1.91, 35.68], [-5.81, -8.97, 33.75], [-2.13, -1.67, 33.58], [-4.72, -0.18, 33.37], [-7.52, 3.18, 31.78], [-3.82, -1.84, 31.38], [-2.11, 0.11, 31.21], [-2.9, -1.8, 28.92], [-1.19, 0.15, 28.76], [-5.08, -0.25, 28.35], [-7.88, 3.12, 26.77], [-2.87, -0.02, 26.55], [-4.81, -1.95, 26.38], [-0.6, 0.22, 24.45], [-2.56, -1.72, 24.27], [-5.14, -0.26, 24.09], [-7.89, 3.12, 22.53], [-4.22, -1.86, 21.99], [-2.39, 0.02, 21.88], [-9.6, -0.57, 37.9], [-7.91, 1.38, 38.14], [-4.21, -3.69, 37.72], [-6.94, -0.32, 36.09], [-9.56, 1.21, 35.87], [-3.97, -5.38, 35.68], [-7.28, 1.43, 33.75], [-9.23, -0.51, 33.58], [-4.23, -3.65, 33.37], [-7.02, -0.28, 31.78], [-3.32, -5.31, 31.38], [-9.21, 1.26, 31.21], [-10.0, -0.64, 28.92], [-8.29, 1.31, 28.76], [-4.59, -3.72, 28.35], [-7.39, -0.35, 26.77], [-2.38, -3.49, 26.55], [-4.32, -5.42, 26.37], [-7.71, 1.3, 24.48], [-9.67, -0.63, 24.27], [-4.65, -3.68, 24.08], [-7.53, -0.38, 22.48], [-3.65, -5.4, 22.0], [-2.08, -3.36, 22.13], [-9.11, -4.04, 37.9], [-7.41, -2.08, 38.14], [-11.32, -2.53, 37.72], [-6.45, -3.79, 36.09], [-9.07, -2.26, 35.87], [-11.07, -4.22, 35.68], [-6.79, -2.04, 33.75], [-8.74, -3.98, 33.58], [-11.34, -2.49, 33.37], [-6.53, -3.75, 31.78], [-10.43, -4.16, 31.38], [-8.72, -2.21, 31.21], [-9.51, -4.11, 28.92], [-7.8, -2.16, 28.76], [-11.7, -2.56, 28.35], [-6.9, -3.82, 26.77], [-9.49, -2.33, 26.55], [-11.43, -4.26, 26.37], [-7.21, -2.13, 24.45], [-9.18, -4.05, 24.24], [-11.75, -2.54, 24.06], [-6.91, -3.85, 22.52], [-10.89, -4.27, 22.08], [-9.07, -2.43, 21.74], [-2.99, 1.74, 37.9], [-6.92, -5.55, 38.14], [-10.83, -6.0, 37.72], [-5.96, -7.26, 36.09], [-8.57, -5.73, 35.87], [-4.95, 1.56, 35.68], [-6.3, -5.51, 33.75], [-8.25, -7.45, 33.58], [-10.85, -5.96, 33.37], [-6.04, -7.22, 31.78], [-4.31, 1.63, 31.38], [-8.23, -5.68, 31.21], [-3.39, 1.67, 28.92], [-7.31, -5.63, 28.76], [-5.58, 3.22, 28.35], [-6.41, -7.29, 26.77], [-9.0, -5.8, 26.55], [-5.31, 1.52, 26.37], [-6.71, -5.6, 24.49], [-3.03, 1.7, 24.27], [-5.62, 3.22, 24.1], [-6.45, -7.23, 22.47], [-4.76, 1.52, 22.12], [-8.67, -5.77, 22.03]], "largest_force_eV_per_A": 0.073}, "notes_on_the_results": {"warnings": ["The joined cell has rearranged, moving an atom of Sn in CoSn₂ by 2.0 Å, and another search could end elsewhere.", "Alone, the slab of CoSn₂ has rearranged, moving an atom of Sn by 2.7 Å. Its bare levels are that slab's, and the work is measured against it."]}, "run_times": ["structure search with the learned potential PET-MAD and D3 (168 atoms): 268 s on 16 vCPUs (Intel Xeon).", "r²SCAN+rVV10 relaxation of a slab in our DFT code, 7 runs (72 to 168 atoms): 72 to 505 s each on 16 vCPUs (Intel Xeon).", "r²SCAN+rVV10 single point of a slab in our DFT code, 3 runs (168 atoms): 246 to 425 s each on 60 vCPUs (AMD EPYC, Intel Xeon).", "r²SCAN+rVV10 single point of a slab in our DFT code, 4 runs (72 to 96 atoms): 75 to 183 s each on 16 vCPUs (Intel Xeon)."]}